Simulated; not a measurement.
{"formula": "Cs2AgBiBr6", "space_group": "Fm-3m", "property": "the optical frequencies, with the atoms that move in each", "method": {"name": "lattice dynamics at Γ, starting from the crystal as relaxed in BLYP", "program": "our DFT code", "run_in": "BLYP", "as_run": ["Our DFT code calculated the vibrations at Γ by perturbation theory in BLYP, for the relaxed crystal."], "in_general": "The harmonic frequencies at the zone centre of the primitive cell are calculated in the ground state's own method and magnetic order, for a metal or an insulator. They leave out the longitudinal shift, anharmonicity and the rest of the zone, so they can't show that a crystal is stable. Against 15 or more crystals' measurements, r²SCAN's and HSE06's highest frequency was typically 2 or 3% off, more if soft. Our DFT code gives the force constants, or VASP the forces on displaced atoms, from which our own scripts take them. The scripts impose the crystal's symmetry and the acoustic sum rule, and find the modes.", "caveats": ["An imaginary frequency means that in BLYP the crystal would distort along that vibration."]}, "notes": ["Our DFT code calculated the vibrations at Γ by perturbation theory in BLYP, for the relaxed crystal."], "caution": "Some of these results are doubtful; see the notes after them.", "values": {"lowest_optical_vibration_at_Γ_in_cm⁻¹": -20, "highest_vibration_at_Γ_without_the_longitudinal_shift_in_cm⁻¹": 149}, "structure": {"cell": {"a": 11.771}, "sites": [["Cs", "8c", 0.25, 0.25, 0.25], ["Ag", "4a", 0, 0, 0], ["Bi", "4b", 0.5, 0.5, 0.5], ["Br", "24e", 0.2507, 0, 0]], "relaxed_in": "BLYP", "starting_structure": "a calculated one from the Materials Project"}, "notes_on_the_results": {"notes": ["Optical vibrations at Γ in cm⁻¹, each with the element that has the largest share of its kinetic energy: 20i (×3, 100% Br), 24 (×3, 74% Cs), 26 (×3, 100% Cs), 35 (×3, 100% Br), 41 (×3, 60% Ag), 62 (×3, 100% Br), 73 (×3, 50% Br), 104 (×2, 100% Br), 112 (×3, 53% Br), 149 (100% Br). In a polar crystal these are the transverse frequencies.", "An imaginary frequency means that in BLYP the crystal would distort along that vibration. Moving the atoms along the vibration at 20i cm⁻¹ would lower the space group to I4/m, R-3 or C2/m, or further, depending on how its components are combined.", "With an imaginary vibration, no element's frequency in step with its copies is given, nor the root mean square of all."]}, "run_times": {"this_calculation": ["Our DFT code, BLYP DFPT Γ-point phonons with their ground state (10 atoms, 4×4×4 k-mesh): 34 s on 16 vCPUs (Intel Xeon)."]}}